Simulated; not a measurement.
{"formula": "SrCuO2", "space_group": "Cmcm", "property": "thermal expansion", "method": {"name": "the quasi-harmonic approximation to first order (Grüneisen's relation), by finite displacements in r²SCAN", "program": "The DFT code for the forces and stresses, with our own scripts for the phonons and their sums", "known_error": "In our test of r²SCAN on 31 insulators without moments, mostly simple and all bonded in three dimensions, the mean coefficient near 300 K was typically 9% from the measured one, and nine in ten were within 20%, while the seven whose axes were compared, all uniaxial, were typically 1 × 10⁻⁶/K off along an axis and 4 at worst, which a crystal that expands more may exceed."}, "notes": ["The phonons are frozen waves at 2 special wavevectors, in supercells of up to 32 atoms, with the crystal pulled and pushed by up to 0.8%.", "The modes and the stiffness are kept as at 0 K, so above 300 K a real crystal's coefficient usually rises further than these do.", "The full quasi-harmonic approximation, which lets the crystal soften as it swells, tends to overshoot in insulators. Here the full approximation takes each frequency as a straight line in the strain. In our test on seven cubic crystals, a fifth to a third of its rise over the first-order value came from that simplification.", "The listed modes are at the volume of 0 K, and their Grüneisen parameters are for pressure from all sides. A single mode's is less sure than a group's, above all at a low frequency.", "Left out are defects, melting and other changes of phase, and any anharmonicity beyond the modes' shift with strain.", "The spins are held in their order of 0 K at every temperature, so the change of volume as that order is lost, as in Invar, is left out too, as is their heat capacity.", "Heat's excitation of an ion's low-lying d or f levels isn't calculated, so where such levels are unequally filled the axes can be far off.", "A mean coefficient is over the directions, and at one temperature unless a range is named. The bulk moduli are Reuss's bound. Those at 0 and 300 K are the static lattice's at those temperatures' volumes, so they have only the softening that comes from swelling. The modes are grouped by frequency, and their Grüneisen parameters are weighted by heat capacity. Those, the thermal pressures and any compliances are at the volume of 0 K with zero-point motion, and the mean coefficient is the thermal pressure over three times the modulus there.", "Wavevectors q are in the reciprocal axes of the conventional cell.", "The remaining notes are on the crystal's structure and ground state.", "r²SCAN can choose the wrong magnetic order, or give one to a crystal that really has none."], "caution": "Some of these results are doubtful; see the notes after them.", "values": {"mean_linear_expansion_at_300_K_1e-6_per_K": 11.4, "expansion_by_axis_at_300_K_1e-6_per_K": {"a": 19.5, "b": 4.1, "c": 10.7}, "thermal_pressure_by_axis_at_300_K_MPa_per_K": {"a": 2.9, "b": 3.2, "c": 3.5}, "compliances_at_0_K_per_TPa": {"S11": 9.98, "S22": 5.56, "S33": 5.42, "S12": -2.13, "S13": -0.62, "S23": -2.11}, "mean_linear_expansion_by_temperature_1e-6_per_K": {"100 K": 5.8, "200 K": 9.9, "300 K": 11.4, "400 K": 12.2, "500 K": 12.5, "700 K": 12.9, "1000 K": null, "1300 K": null}, "mean_linear_expansion_from_300_to_1000_K_1e-6_per_K": null, "fully_quasi_harmonic_expansion_at_300_K_1e-6_per_K": 12.0, "mean_gruneisen_parameter_at_300_K": 1.25, "mean_frequency_by_third_of_the_modes_cm-1": {"lowest": 128, "middle": 237, "highest": 466}, "gruneisen_parameter_by_third_of_the_modes": {"lowest": 1.3, "middle": 1.4, "highest": 1.1}, "part_of_mean_expansion_by_third_of_the_modes_1e-6_per_K": {"lowest": 4.6, "middle": 4.4, "highest": 2.5}, "thermal_pressure_at_300_K_MPa_per_K": 3.1, "zero_point_swelling_percent_of_volume": 0.74, "volume_at_300_K_Å3_per_atom": 14.44, "density_at_300_K_g_per_cm3": 5.26, "static_bulk_modulus_GPa": 92, "bulk_modulus_at_0_K_GPa": 89, "bulk_modulus_at_300_K_GPa": 87, "heat_capacity_at_constant_pressure_at_300_K_J_per_K_mol_atoms": 21.3, "specific_heat_at_300_K_J_per_g_K": 0.466, "calculated_wavevectors": [{"at": "q = (1/4, 1/4, 1/4)", "percent_of_zone": 50.0, "modes_as_cm-1_and_gruneisen_parameter": [[84, 0.2], [91, 0.5], [121, 2.0], [129, 0.6], [131, 1.8], [136, 1.5], [154, 1.8], [175, 1.98], [178, 1.47], [185, 1.71], [224, 1.85], [245, 1.03], [250, 1.23], [254, 0.81], [269, 1.54], [293, 1.08], [324, 1.37], [334, 1.22], [444, 1.21], [459, 1.1], [520, 0.82], [539, 0.82], [549, 0.72], [563, 0.94]]}, {"at": "q = (1/4, 1/4, 1/4)", "percent_of_zone": 50.0, "modes_as_cm-1_and_gruneisen_parameter": [[84, 0.2], [91, 0.5], [120, 2.0], [129, 0.6], [131, 1.9], [137, 1.5], [154, 1.8], [175, 1.99], [179, 1.5], [185, 1.67], [225, 1.86], [244, 0.97], [248, 1.17], [257, 0.89], [268, 1.58], [293, 1.08], [323, 1.36], [334, 1.22], [446, 1.21], [458, 1.1], [520, 0.79], [537, 0.85], [549, 0.71], [563, 0.93]]}]}, "measured": ["Measured: density 5.32 g/cm³ (single crystal, X-ray density)."], "structure": {"cell": {"a": 3.591, "b": 16.225, "c": 3.913}, "sites": [["Sr", "4c", 0, 0.168, 0.25], ["Cu", "4c", 0, 0.4385, 0.25], ["O", "4c", 0, 0.3211, 0.25], ["O", "4c", 0, 0.5554, 0.25]], "relaxed_in": "r²SCAN", "starting_structure": "a calculated one from the Materials Project"}, "ground_state": {"method": "r²SCAN", "program": "dft", "energy_above_hull_meV_per_atom": 0, "magnetic_order": "antiferromagnetic"}, "notes_on_the_results": {"notes": ["As a check, another set that samples the zone more coarsely (2 special wavevectors, in supercells of up to 32 atoms) gives a mean coefficient of 11.2 × 10⁻⁶/K and a mean Grüneisen parameter of 1.23, both at 300 K. Along an axis the two sets' coefficients differ by up to 0.5 × 10⁻⁶/K. Both sets were chosen by the learned potential PET-OMat, which gives 15.5 × 10⁻⁶/K for the mean coefficient at 300 K, on a structure that the potential relaxed and DFT didn't.", "By 1000 K its length along an axis has changed by over 1.7%, beyond which this first-order theory isn't trusted. At face value, and if the crystal stays solid, its mean coefficients in 10⁻⁶/K are 13.1 at 1000 K, 13.1 at 1300 K and an average of 12.7 from 300 to 1000 K, none of which is counted as a result.", "In the coarser set of wavevectors, the Grüneisen parameters of the groups of modes differ by up to 0.07, and their mean frequencies by up to 6%.", "No mode at these wavevectors has a negative Grüneisen parameter.", "In DFT the crystal has no imaginary mode at the wavevectors that were calculated for these numbers, near the volume that zero-point motion gives it. It is stable throughout the zone in the learned potential PET-OMat, on a structure that the potential relaxed and DFT didn't.", "A wavevector is listed more than once where its magnetic state makes waves of that name unlike.", "A separate calculation of its harmonic spectrum, by frozen waves, found no imaginary mode at its own wavevectors.", "The remaining notes are on the crystal's structure and ground state.", "Without a U, the gap in r²SCAN of a compound with moments on an open d shell can be several times too narrow."]}, "run_times": {"this_property": ["The learned potential PET-OMat, relaxation, and quasi-harmonic phonons in supercells (8-atom unit cell): 76 s on 4 vCPUs (Intel Xeon).", "r²SCAN single point, 334 runs (spin-polarised): from 9 s (16 atoms, 120 k-points) to 1.9 min (32 atoms, 60 k-points) on 16 vCPUs, summing to 3.7 h.", "Together these used 60 vCPU-hours."]}}